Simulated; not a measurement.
{"formula": "Ba3Yb4O9", "space_group": "R3", "property": "a calculation that gave no result", "of": {"calculation": "small strains"}, "method": {"name": "small strains, for the crystal as relaxed in r²SCAN", "program": "The DFT code for the ground state"}, "notes": ["The remaining notes are on the crystal's structure and ground state.", "r²SCAN binds trivalent Yb too weakly, by about 0.6 eV for each Yb atom beyond its usual error, and divalent YbCl₂ by 0.4, in our tests against measurement. It also puts Yb's filled 4f levels too high, which narrows the gap of a compound of divalent Yb or closes it.", "Beside the open 4f shell of trivalent Ce, Eu or Yb, the gap in r²SCAN usually opens at the 4f levels, and was 4 to 8 times too narrow in our tests on five oxides.", "With spin–orbit coupling a gap in r²SCAN is usually too narrow, so it needn't be nearer the real one than the gap without.", "r²SCAN can choose the wrong magnetic order, or give one to a crystal that really has none."], "caution": "The crystal's structure or ground state is in some doubt; see the notes after the results.", "structure": {"cell": {"a": 6.013, "c": 25}, "sites": [["Ba", "3a", 0, 0, 0], ["Ba", "3a", 0, 0, 0.1624], ["Ba", "3a", 0, 0, 0.5839], ["Yb", "3a", 0, 0, 0.2991], ["Yb", "3a", 0, 0, 0.4232], ["Yb", "3a", 0, 0, 0.738], ["Yb", "3a", 0, 0, 0.8624], ["O", "9b", 0.0138, 0.5734, 0.0249], ["O", "9b", 0.1239, 0.3323, 0.9145], ["O", "9b", 0.2391, 0.8897, 0.4684]], "relaxed_in": "r²SCAN", "starting_structure": "a calculated one from the Materials Project"}, "ground_state": {"method": "r²SCAN", "program": "dft", "energy_above_hull_meV_per_atom": 0, "magnetic_order": "ferromagnetic", "kind_of_order_is_decided_in_this_method": false}, "notes_on_the_results": {"notes": ["A strained cell's calculation didn't finish.", "The remaining notes are on the crystal's structure and ground state.", "The crystal's relaxation moved far from the starting structure.", "The magnetic order is undecided, since an order that lay near or below parallel spins in rougher runs has no final run on this structure.", "A distortion to a lower symmetry shifts atoms by up to 0.03 Å, which is averaged out in the structure that is given."]}, "run_times": {"this_calculation": ["r²SCAN relaxation in a fixed cell for the elastic constants, with its SCF unconverged (32 atoms, 112 k-points, spin-polarised): 21 min on 16 vCPUs (AMD EPYC).", "r²SCAN relaxation in a fixed cell for the elastic constants, unfinished (32 atoms, 112 k-points, spin-polarised): 5.0 h on 32 vCPUs (AMD EPYC).", "Together these used 166 vCPU-hours."]}}